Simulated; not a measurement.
{"formula": "Ca2Mn2Si2C", "space_group": "C2/m", "property": "relaxed structure and formation energy", "method": {"name": "r²SCAN", "program": "dft", "known_error": "On magnetic metals in our tests, it missed measured formation enthalpies by 0.08 eV per atom and volumes by 2% on average. Its competing phases and elements may have used any of our builds. Put on one zero, their energies agreed within 0.13 meV per atom in nine of ten, but about one magnetic run in fifty ended in another state."}, "notes": ["A learned potential took the relaxation's first steps, and DFT finished it. No distortion of lower symmetry was looked for, except any that an order of spins or orbitals brings, so the crystal may be unstable against one.", "The hull is built from a list of measured and predicted phases of these elements, in the same method. Most of those were relaxed by a learned potential and then loosely by DFT, which in a few left the potential's cell as it was.", "In our tests the cohesive energies of 22 transition metals missed by 0.4 eV per atom on average, and a compound carries its elements' errors in proportion.", "The states at the Fermi level are averaged over about 0.1 eV.", "Our list of phases has no other structure of this formula, so none was compared.", "r²SCAN can give a metal moments that are too large, or that the real one lacks, and can choose the wrong order."], "structure": {"cell": {"a": 10.888, "b": 4.055, "c": 7.082, "beta": 129.83}, "sites": [["Ca", "4i", 0.4312, 0, 0.7004], ["Mn", "4i", 0.1989, 0, 0.0844], ["Si", "4i", 0.1442, 0, 0.6956], ["C", "2a", 0, 0, 0]], "relaxed_in": "r²SCAN", "before_relaxation": {"source": "a calculated one, made by putting other elements into a structure from the Materials Project or the Crystallography Open Database and relaxing it with the learned potential PET-OMat", "space_group": "C2/m", "cell": {"a": 10.679, "b": 3.951, "c": 7.086, "beta": 129.64}, "sites": [["Ca", "4i", 0.4313, 0, 0.7007], ["Mn", "4i", 0.1991, 0, 0.082], ["Si", "4i", 0.1538, 0, 0.7117], ["C", "2a", 0, 0, 0]]}}, "values": {"formation_energy_eV_per_atom": -0.381, "energy_above_hull_meV_per_atom": 70, "cohesive_energy_eV_per_atom": 4.32, "band_gap_eV": 0.0, "states_at_fermi_level_per_eV_per_atom": 0.19, "unenhanced_sommerfeld_coefficient_mJ_per_K2_per_mol_of_atoms": 0.45, "density_g_per_cm3": 3.57, "volume_Å3_per_atom": 17.15, "magnetic_order": "antiferromagnetic", "kind_of_order_is_decided_in_this_method": true, "net_moment_μB_per_formula_unit": 0.0, "dimensions_of_bonding": 3, "is_polar": false, "nearest_neighbours_Å": {"Mn–C": 1.84, "Mn–Si": 2.42, "Ca–C": 2.67}, "neighbours": {"Ca": "2 C at 2.67 Å (99° apart), 5 Si (3 at 3.10 and 2 at 3.11 Å) and 6 Mn at 3.14 to 3.36 Å", "Mn": "1 C at 1.84 Å, 3 Si (1 at 2.42 and 2 at 2.46 Å), 2 Mn at 2.91 Å and 6 Ca at 3.14 to 3.36 Å", "Si": "3 Mn (1 at 2.42 and 2 at 2.46 Å), 1 Si at 2.53 Å and 5 Ca (3 at 3.10 and 2 at 3.11 Å)", "C": "2 Mn at 1.84 Å (180° apart) and 4 Ca at 2.67 Å [CMn₂Ca₄ octahedron, uneven bonds, angles 81 to 99°]"}, "shortest_distances_of_other_pairs_Å": {"Ca–Ca": 3.48}, "lowest_mixture_of_other_formulas": [{"formula": "CaMn2Si2", "space_group": "I4/mmm", "share_of_atoms": 0.476, "formation_energy_eV_per_atom": -0.491, "structure_is_by_analogy": true}, {"formula": "CaMnSi", "space_group": "P4/nmm", "share_of_atoms": 0.286, "formation_energy_eV_per_atom": -0.525, "structure_is_from": "the Materials Project"}, {"formula": "Ca2C3", "space_group": "C2/m", "share_of_atoms": 0.238, "formation_energy_eV_per_atom": -0.28, "structure_is_from": "our own calculations"}], "energy_above_that_mixture_meV_per_atom": 70}, "notes_on_the_results": {"notes": ["The formation energy is relative to fcc Ca, antiferromagnetic δ-Mn (lower in r²SCAN than its usual form), diamond Si and graphite.", "It has no gap, as the valence and conduction bands overlap, by at least 0.25 eV."]}, "run_times": {"relaxation_and_ground_state": ["r²SCAN single point (7 atoms, 96 k-points, spin-polarised): 10 s on 4 vCPUs (AMD EPYC).", "r²SCAN relaxation, 2 runs (spin-polarised): 18 s (7 atoms, 360 k-points, 7 steps) and 20 s (14 atoms, 180 k-points, 6 steps) on 16 vCPUs (AMD EPYC).", "r²SCAN single point (7 atoms, 400 k-points, light settings): 9 s on 4 vCPUs (AMD EPYC).", "r²SCAN single point, 22 runs (spin-polarised): from 8 s (7 atoms, 400 k-points, light settings) to 17 s (14 atoms, 200 k-points, light settings) on 16 vCPUs (AMD EPYC), summing to 4.1 min.", "r²SCAN single point with band energies, 3 runs (14 atoms, 384 k-points, spin-polarised): from 15 s (bands at 30 k-points) to 25 s (bands at 277 k-points) on 16 vCPUs (AMD EPYC), summing to 60 s.", "Together these used 92 vCPU-minutes."]}}